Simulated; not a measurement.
{"formula": "Ca3SiO", "space_group": "Pnma", "property": "core-level binding energy in X-ray photoemission", "of": {"line": "Si 2p3/2"}, "method": {"name": "HSE06 without the valence electrons' spin–orbit coupling, with a core electron taken out of one atom in a supercell of 40 atoms, and the valence electrons relaxed (ΔSCF)", "program": "dft", "known_error": "In our tests without moments, this calculation in HSE06 missed 25 measured lines of B to Ti by 0.45 eV on average, mostly on the low side."}, "notes": ["The hole leaves the supercell charged. The DFT code adds 0.16 eV for its periodic images, with the electrons' permittivity of 13.8 that it gives in r²SCAN.", "Counted from the valence band's top, an energy tells as much of that top as of the atom's charge, and a spectrum that is counted from the Fermi level would lie higher.", "The energies are the calculation's own, with no measured line to set their scale. In the supercell, the DFT code's search for a lower state of the electrons was off. Satellites, vibrations and surfaces are left out."], "caution": "The crystal's structure or ground state is in some doubt; see the notes after the results.", "values": {"binding_energy_from_the_valence_band_top_eV": 98.06, "counted_from": "the valence band's top"}, "structure": {"cell": {"a": 6.638, "b": 9.396, "c": 6.656}, "sites": [["Ca", "4c", -0.0016, 0.25, 0.035], ["Ca", "8d", 0.2366, 0.5177, 0.2634], ["Si", "4c", 0.0055, 0.25, 0.5009], ["O", "4a", 0, 0, 0]], "relaxed_in": "r²SCAN", "starting_structure": "a measured one from the Crystallography Open Database"}, "ground_state": {"method": "r²SCAN", "program": "dft", "energy_above_hull_meV_per_atom": 0, "magnetic_order": "none"}, "notes_on_the_results": {"notes": ["The same calculation in plain r²SCAN gives 99.80 eV. Part of that difference is the core's own, and alike in all of the element's crystals.", "The remaining notes are on the crystal's structure and ground state.", "In r²SCAN, a gap as narrow as this crystal's is often half the real one, or less."]}, "run_times": {"this_property": ["HSE06 single point (20 atoms, 32 k-points): 61 s on 16 vCPUs (AMD EPYC).", "r²SCAN DFPT permittivity and Born charges with their ground state (20 atoms, 90 k-points, 1,056-point k-mesh for the density and further k-points of its own for the field's response): 7.4 min on 16 vCPUs (AMD EPYC).", "pydefect, image-charge correction: 1 s on 4 vCPUs (Intel Xeon).", "HSE06 ΔSCF core-level binding energy from a ground state and a spin-polarised core-hole run (40 atoms, 16 k-points): 15 min on 32 vCPUs (AMD EPYC).", "r²SCAN single point (20 atoms, 32 k-points): 7 s on 4 vCPUs (AMD EPYC).", "r²SCAN ΔSCF core-level binding energy from a ground state and a spin-polarised core-hole run (40 atoms, 16 k-points): 42 s on 16 vCPUs (AMD EPYC).", "Together these used 11 vCPU-hours."]}}